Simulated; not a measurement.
{"formula": "Ga2O3", "space_group": "C2/m", "property": "a dopant's or impurity's charge states, levels and formation energy", "of": {"defect": "interstitial Al"}, "series": ["Guests between the atoms in Ga2O3 (C2/m)", "Al between the atoms in different crystals"], "results": {"r²SCAN": {"method": {"name": "r²SCAN supercell at one k-point, searched from several starting structures in PBEsol, corrected for its size, and set against HSE06's band edges, with the energies of the states that are stable or nearly so from a larger supercell of 160 atoms", "program": "VASP 6.6.1 for the supercells and the alignment of the band edges, and our DFT code for the host's permittivities, gap in HSE06 and competing phases, with our own scripts for the search, the relaxations and the size correction", "known_error": "As it's run here, against 10 measured levels of interstitials (all in Si or Ge), this method was 0.08 eV off on average, or 7% of the gap (18% at worst), where guessing mid-gap is 27% off. Any that it didn't find in the gap (2) count as at its edge. That passed our mark. The tests of the method as it's run here weren't blind: the calculation, and our rules for which values count, were refined after results on those cases had been seen, though nothing was fitted to them. Formation energies were checked only for 8 interstitial 3d metals in Si, and were 0.43 eV (16%) from measured ones on average, and mostly too low.", "formation_energies": "They are VASP's, all lowered by 0.02 eV, which is our DFT code's difference from it on single points at a charge of +3, each with its own elements. That is because VASP's PAW files here are lighter."}, "values": {"host_band_gap_in_HSE06_eV": 4.2, "stable_charges": [3, 2], "further_charges_may_be_stable": true, "transition_levels": [{"charges": "+3/+2", "above_valence_band_eV": null, "below_conduction_band_eV": null}], "formation_energy_with_fermi_level_at_valence_band_top_eV": {"+3": -6.13, "+2": null}, "formation_energy_with_fermi_level_in_mid_gap_eV": 0.16, "growth_for_these_energies": {"favours_the_defect": "most", "chemical_potentials_from_elements_at_0_K_eV": {"Al": -3.22}, "in_equilibrium_with": ["solid GaO from our own calculations", "solid Al₂O₃ from the Materials Project"]}}, "bader_charges": {"method": "Bader's partition of r²SCAN's density in our DFT code, on VASP's structures and spins, in units of e. They are usually much smaller than formal charges.", "by_the_cell's_charge": {"+3": {"guest": 2.6, "nearest_neighbours": [{"element": "O", "count": 6, "mean_charge": -1.42, "in_the_perfect_crystal": -1.33}]}}}, "second_code": {"method": "Our DFT code repeated the stable states in r²SCAN as single points on VASP's structures and spins, with its own PAW files and its own energies of the elements. It then searched each for a lower electronic state, with the spin free and the atoms held. The structures, the band edges, any change in a larger supercell and any hydrogen-like estimate are taken from the first calculation, so those aren't checked.", "formation_energy_from_the_elements_in_mid_gap": {"VASP_eV": -3.04, "dft_eV": -3.06, "difference_as_percent": -0.8}, "search_by_charge": {"+3": "It found no state more than 0.05 eV lower."}}}, "HSE06": {"method": {"name": "HSE06 supercell at one k-point, with the atoms relaxed from where r²SCAN left them after a search in PBEsol, and corrected for its size, with r²SCAN's changes of energy in a larger supercell of 160 atoms", "program": "Our DFT code, after the semilocal runs in VASP 6.6.1, with our own scripts for the search, the relaxations and the size correction", "known_error": "As it's run here, against 9 measured levels of interstitials (all in Si or Ge), this method was 0.13 eV off on average, or 12% of the gap (28% at worst), where guessing mid-gap is 26% off. Any that it didn't find in the gap (2) count as at its edge. That missed our pass mark, since it lacked over a fifth of the levels. It gave no value for 1 more. The tests of the method as it's run here weren't blind: the calculation, and our rules for which values count, were refined after results on those cases had been seen, though nothing was fitted to them."}, "values": {"host_band_gap_eV": 4.21, "stable_charges": null, "transition_levels": [{"charges": "+3/+2", "above_valence_band_eV": null, "below_conduction_band_eV": null}, {"charges": "+2/+1", "above_valence_band_eV": null, "below_conduction_band_eV": null}, {"charges": "+1/0", "above_valence_band_eV": null, "below_conduction_band_eV": null}]}}, "DD-RSH-CAM": {"method": {"name": "DD-RSH-CAM supercell at one k-point, with the atoms relaxed from where r²SCAN left them after a search in PBEsol, and corrected for its size, with r²SCAN's changes of energy in a larger supercell of 160 atoms", "program": "Our DFT code, after the semilocal runs in VASP 6.6.1, with our own scripts for the search, the relaxations and the size correction", "known_error": "As it's run here, against 9 measured levels of interstitials (all in Si or Ge), this method was 0.23 eV off on average, or 20% of the gap (54% at worst), and mostly too high, where guessing mid-gap is 26% off. Any that it didn't find in the gap (2) count as at its edge. That missed our pass mark, since it lacked over a fifth of the levels. It gave no value for 1 more. The tests of the method as it's run here weren't blind: the calculation, and our rules for which values count, were refined after results on those cases had been seen, though nothing was fitted to them."}, "values": {"host_band_gap_eV": 5.72, "stable_charges": null, "transition_levels": [{"charges": "+3/+2", "above_valence_band_eV": null, "below_conduction_band_eV": null}, {"charges": "+2/+1", "above_valence_band_eV": null, "below_conduction_band_eV": null}, {"charges": "+1/0", "above_valence_band_eV": null, "below_conduction_band_eV": null}]}}}, "agreement": "This defect has settled charges or levels only in r²SCAN, so no other functional confirms them.", "formation_energy_from_the_elements_in_mid_gap": {"about": "The guest comes from its element at 0 K, and any atom that it replaces returns to its own, so no compound limits their chemical potentials. The Fermi level is in the middle of HSE06's gap, and each method has its own lowest charge there. The elements have r²SCAN's structures and magnetic orders in each method, but for weak moments and moves worth under 0.05 eV, and any change that r²SCAN found in a larger supercell is added in each. Unless it's noted otherwise, the r²SCAN and rev-vdW-DF2 values are VASP's, shifted by our DFT code's difference from it on single points in r²SCAN. The HSE06 value comes from the same code and supercells as its levels, with no dispersion forces. The rev-vdW-DF2 value comes from single points in VASP on r²SCAN's structures and spins, at each charge within 0.5 eV of the lowest in r²SCAN. HSE06's and rev-vdW-DF2's formation energies haven't been checked against measurements.", "r²SCAN": {"program": "VASP, shifted towards our DFT code", "charge": 3, "energy_eV": -3.06}, "HSE06": {"program": "our DFT code", "charge": 3, "energy_eV": -3.0, "by_charge_with_fermi_level_at_valence_band_top_eV": {"+3": -9.3}}, "rev-vdW-DF2": {"program": "VASP, shifted towards our DFT code", "charge": 3, "energy_eV": -3.01}, "agreement": {"on_the_sign": "they agree", "spread_eV": 0.06, "spread_as_percent_of_the_mean_size": 2}}, "explaining_quantities": {"about": "These are for the first supercell, and the charges that came out stable, except those whose energy is only an estimate. Each functional relaxes from the last one's structure, and stops once it's predicted to gain under 8 meV more (16 in r²SCAN, after its first step), so distances may be a few hundredths of an Å off its own minimum, or still the last one's. One k-point can split bonds that should be equal, by as much as 6% for a soft centre in a narrow gap, and so a splitting of that size doesn't show a real distortion. A guest's move off its site may be false too. Orbitals are Kohn–Sham ones at the supercell's one k-point, which misses the band edges, and count from that functional's own valence-band top with no correction for the cell's charge, so they aren't transition levels. The nearest atoms needn't all be bonded.", "host_band_edges_on_r²SCAN's_structure_with_the_mean_potentials_aligned": {"r²SCAN": {"valence_band_top_eV": 0.0, "conduction_band_bottom_eV": 3.0}, "HSE06": {"valence_band_top_eV": -0.86, "conduction_band_bottom_eV": 3.34}}, "host_static_permittivity_in_r²SCAN_principal_values": [10.1, 10.5, 12.4], "r²SCAN": {"moments_and_shares": "within VASP's atomic spheres", "by_charge": {"+3": {"nearest_atoms_Å": {"O": [1.81, 1.82, 1.84, 1.95, 2.02, 2.11]}, "largest_move_of_a_host_atom_Å": 1.54, "the_cell's_moment_μB": 0, "highest_filled_orbital": {"eV": -0.05, "percent_on_the_guest": 0}, "lowest_empty_orbital": {"eV": 3.63, "percent_on_the_guest": 0}}}}, "HSE06": {"moments_and_shares": "Hirshfeld's and Voronoi's, in our DFT code", "by_charge": {"+3": {"is_settled": false, "nearest_atoms_Å": {"O": [1.79, 1.8, 1.83, 1.96, 2.08, 2.18]}, "largest_move_of_a_host_atom_Å": 1.59, "the_cell's_moment_μB": 0, "highest_filled_orbital": {"eV": -0.06, "percent_on_the_guest": 0}, "lowest_empty_orbital": {"eV": 4.86, "percent_on_the_guest": 0}}}}, "DD-RSH-CAM": {"moments_and_shares": "Hirshfeld's and Voronoi's, in our DFT code", "by_charge": {"+3": {"is_settled": false, "nearest_atoms_Å": {"O": [1.78, 1.79, 1.82, 1.96, 2.09, 2.2]}, "largest_move_of_a_host_atom_Å": 1.6, "the_cell's_moment_μB": 0, "highest_filled_orbital": {"eV": -0.06, "percent_on_the_guest": 0}, "lowest_empty_orbital": {"eV": 6.41, "percent_on_the_guest": 0}}, "+1": {"is_settled": false, "nearest_atoms_Å": {"O": [1.76, 1.81, 1.81, 1.88]}, "largest_move_of_a_host_atom_Å": 0.84, "the_cell's_moment_μB": 0, "highest_filled_orbital": {"eV": 3.68, "percent_on_the_guest": 15}, "lowest_empty_orbital": {"eV": 6.78, "percent_on_the_guest": 2}}}}}, "structure": {"host": {"relaxed_in": "r²SCAN", "relaxed_by": "our DFT code", "cell": {"a": 12.256, "b": 3.04, "c": 5.809, "beta": 103.81}, "sites": [["Ga", "4i", 0.0905, 0, 0.2948], ["Ga", "4i", 0.3413, 0, 0.1856], ["O", "4i", 0.1642, 0, 0.6091], ["O", "4i", 0.1733, 0, 0.0635], ["O", "4i", 0.4963, 0, 0.7562]], "starting_structure": "a measured one from the Crystallography Open Database"}, "defect_in_r²SCAN": {"supercell_vectors_Å": [[7.517, 1.52, -5.638], [-6.128, 7.599, -0.002], [4.74, 7.599, 5.643]], "the_16_nearest_atoms_from_the_guest_by_charge_Å": {"+3": [["O", -0.33, 1.43, 1.06], ["O", -0.31, -1.44, 1.07], ["O", 1.84, -0.02, 0.04], ["O", -1.88, -0.03, -0.54], ["O", 0.17, 1.26, -1.57], ["O", 0.18, -1.39, -1.58], ["Ga", -1.11, -0.1, -2.25], ["Ga", -2.22, -1.6, 0.87], ["Ga", 2.2, -0.02, 1.85], ["Ga", -2.24, 1.56, 0.88], ["Ga", 2.24, 1.48, -1.36], ["Ga", 2.23, -1.57, -1.37], ["O", -2.62, -0.02, 1.95], ["Ga", 0.66, 2.95, 1.37], ["Ga", 0.66, -2.98, 1.35], ["O", 1.11, -0.04, 3.22]]}}}, "notes": {"on all the methods": ["Charges from +3 to +1 were calculated, in a supercell of 80 atoms whose images lie 9.5 Å apart. There, at one mean-value k-point, away from Γ, VASP relaxed 39 defect structures with PBEsol, and then, with r²SCAN, the best at each charge that the defect held. A relaxation stops, often at its first step in the second functional, once it is predicted to gain under 4 meV more in the first or 8 meV in the second (16 after its first step), and that gain is counted. One that runs out of steps may have up to 50 meV left. The size correction (after Kumagai and Oba) uses a static permittivity of 10.1 to 12.5 by axis. Of the structures in PBEsol, 12 began from random places, at a charge of +3. Where PBEsol left other forms near the best there, the lowest few were relaxed in r²SCAN too. Last, one in PBEsol began from the best structure of a nearby charge. That stage found no clearly lower state that is counted. Since the first supercell's size can decide between close structures, one more of them, at a charge of +3, was relaxed in r²SCAN in a larger one too. No clearly lower state came of that.", "Only its likeliest places and some random ones were calculated, so a lower one may have been missed.", "A guest that takes a host atom's site, and leaves that atom between the others, can count as this defect too, but the search often misses such forms. The values aren't compared with those of the two as separate defects, which may cost less.", "Only the nearest neighbours are listed, so longer bonds may be left out.", "Every value leaves out spin–orbit coupling, which in r²SCAN hardly changes the host's gap.", "The host was relaxed with its symmetry kept. On a coarser k-mesh that both codes took, VASP's gap with the supercell's PAW files differs from our DFT code's in HSE06 by −0.022 eV (−0.5%), and in DD-RSH-CAM by −0.020 eV (−0.4%).", "DD-RSH-CAM's share of exact exchange comes from the electronic permittivity in r²SCAN, and wasn't made self-consistent. Fitted to the screening in the random-phase approximation on r²SCAN's bands, its inverse range is 1.48 Å⁻¹.", "The search can still miss a lower structure. In 91 settled defects of a random sample, twelve further random starting structures at each charge that they held lowered the least energy at some Fermi level by over 0.1 eV in 11, in r²SCAN's first supercell. The median of those falls was 0.4 eV (17% of the gap), and the largest 1.9 eV. Counting unstable charges too, 27 of 424 states fell by over 0.1 eV. This record's values include no such further random structures.", "To scale any error here, 0.1 eV is 2.4% of this crystal's gap in HSE06. The tests and other runs of ours that the methods' notes cite mostly used earlier builds of the programs."], "on r²SCAN": ["Aligned by the mean electrostatic potential, HSE06's valence-band top lies 0.86 eV below r²SCAN's, and its conduction-band bottom 0.34 eV above r²SCAN's, whose gap is 3.00 eV with the supercell's settings. Unless it is said below, a deep level stays put while those edges move, so its depth changes by that edge's shift.", "With r²SCAN, VASP also relaxed the states that are stable or nearly so in a larger supercell, of 160 atoms whose images lie 12.2 Å apart, and corrected them likewise. That changed their energies by +0.18 eV at +3. The results include those changes, while the structures are the first cell's. Any other charge takes the change of the nearest one that was repeated. Counting from the valence-band top, the first cell alone gave (+3/+2) not settled; (+2/+1) not settled; (+1/0) not settled. A still larger cell might move the formation energy by up to as much again, either way.", "The level (+3/+2) isn't settled: at a charge of +2, no state was found that holds its electron, but with a calculated band mass of 0.26 free-electron masses that would be bound too tightly for a hydrogen-like model. It isn't known whether the defect can turn negative.", "At a charge of +3, it has 6 O at 1.81 to 2.11 Å, and one Ga atom has moved 1.5 Å away from it.", "From its element at 0 K, whatever else that would form, it costs 3.22 eV less.", "These further numbers aren't settled. By r²SCAN's own states, at +3, +2 and +1, the metastable (+2/+1) lies 0.71 eV below the conduction-band bottom, and (+3/+2) lies 1.42 eV inside the conduction band.", "Whether a charge more negative than +2 is stable isn't known, since that turns on an energy that this method can't give.", "These numbers aren't settled, and are only for information. With the Fermi level at the valence-band top, the formation energy came out at −2.19 eV or less at a charge of +2, 1.89 eV or less at +1 and 6.05 eV or less at 0. A bound isn't a run's energy, but that of the next charge with a weakly bound carrier added.", "O₂ is taken as no richer than at 1000 K and 1 bar, and all else is at 0 K. With the Fermi level less than 2.04 eV above the valence-band top its energy is below zero, so it would form until it had pushed the Fermi level back.", "The size correction reaches 1.9 eV in the first supercell, so the energy at a charge of +3 is less sure. HSE06 often makes so wide a gap too narrow, by a few tenths of an eV or, in the widest, by over 2 eV, so levels may lie further from one edge or both than is given, and one just inside the true gap may be missed. The edges' error also passes into the formation energies of charged states, and of those with a shallow or localised carrier.", "The chemical potentials rest on energies at 0 K in r²SCAN, by our DFT code, of the elements, the host and any competing phases, each relaxed within its symmetry and searched for lower magnetic states in small cells. Those phases were picked from lists of known and predicted crystals by earlier calculations and learned potentials' estimates, so one may have been missed. Unmeasured cells that seem to be only the host with a little of the guest weren't counted.", "The potentials depend on a compound of which our lists have no measured structure. If it isn't really so stable, the defect would usually cost less."], "on HSE06": ["Our DFT code then relaxed the perfect cell and four of the defect's structures in HSE06, on the same lattice. The perfect cell's atoms moved by up to 0.02 Å, which gained 0.03 eV, and the defect's structures were given the same moves beforehand. The valence-band top and the gap of 4.21 eV are HSE06's by our DFT code for the crystal's own cell, whose atoms were relaxed likewise, but on a k-mesh and with its symmetry kept. That widened the gap by 0.01 eV.", "At each structure's end our DFT code searched for a lower electronic state, with the net spin free. The atoms were held in that search, so it can miss a state that is lower only once they have moved. For the states that count it found none more than 0.03 eV lower.", "With r²SCAN, VASP also relaxed the states that are stable or nearly so in a larger supercell, of 160 atoms whose images lie 12.2 Å apart, and corrected them likewise. That changed their energies by +0.18 eV at +3. HSE06 wasn't run in that cell, and its energies at those charges are given the same changes. Any other charge takes the change of the nearest one that was repeated.", "As the Fermi level rises through the gap, the defect's charge seems to go from +3 to +2, then +1, then 0. (+3/+2) isn't settled: at a charge of +2, no state was found that holds its electron, but with a calculated band mass of 0.26 free-electron masses that would be bound too tightly for a hydrogen-like model. (+2/+1) isn't settled: at a charge of +2, no state was found that holds its electron, but with a calculated band mass of 0.26 free-electron masses that would be bound too tightly for a hydrogen-like model. (+1/0) isn't settled: at a charge of +1, a further electron may well be held like the one before it, but this method can't show by how much. It isn't known whether the defect can turn negative.", "Counting from the valence-band top, the study from r²SCAN's energies, in HSE06's gap of 4.20 eV on r²SCAN's structure, has (+3/+2) not settled; (+2/+1) not settled; (+1/0) not settled. Not all of that study's levels are settled.", "At a charge of +3, it has 6 O at 1.79 to 2.18 Å, and one Ga atom has moved 1.6 Å away from it.", "The defect's own relaxation in HSE06 gained 0.11 eV at +3, 0.03 eV at +2 and 0.03 eV at +1.", "These further numbers aren't settled. Another state at a charge of +2 isn't counted, since some of the charge is in a band. If it is counted, then by HSE06's own states, at +3, +2 and +1, (+3/+2) lies 0.14 eV below the conduction-band bottom, and (+2/+1) lies 0.77 eV inside the conduction band. The energy of so spread an electron depends on the cell. At its one k-point, the perfect crystal's lowest empty level lies 0.87 eV above the conduction-band bottom, and the electron gains up to 0.16 eV by exchange with itself.", "HSE06 often makes so wide a gap too narrow, by a few tenths of an eV or, in the widest, by over 2 eV, so levels may lie further from one edge or both than is given, and one just inside the true gap may be missed."], "on DD-RSH-CAM": ["Our DFT code then relaxed the perfect cell and four of the defect's structures in DD-RSH-CAM, on the same lattice. The perfect cell's atoms moved by up to 0.06 Å, which gained 0.18 eV, and the defect's structures were given the same moves beforehand. The valence-band top and the gap of 5.72 eV are DD-RSH-CAM's by our DFT code for the crystal's own cell, whose atoms were relaxed likewise, but on a k-mesh and with its symmetry kept. That widened the gap by 0.04 eV. DD-RSH-CAM's share of exact exchange falls from 100% at short range to 26% at long range, which is the inverse of the crystal's electronic permittivity, and is half way between at 0.3 Å.", "At each structure's end our DFT code searched for a lower electronic state, with the net spin free. The atoms were held in that search, so it can miss a state that is lower only once they have moved. For the states that count it found none more than 0.03 eV lower.", "With r²SCAN, VASP also relaxed the states that are stable or nearly so in a larger supercell, of 160 atoms whose images lie 12.2 Å apart, and corrected them likewise. That changed their energies by +0.18 eV at +3. DD-RSH-CAM wasn't run in that cell, and its energies at those charges are given the same changes. Any other charge takes the change of the nearest one that was repeated.", "As the Fermi level rises through the gap, the defect's charge seems to go from +3 to +2, then +1, then 0. (+3/+2) isn't settled: at a charge of +2, no state was found that holds its electron, but with a calculated band mass of 0.26 free-electron masses that would be bound too tightly for a hydrogen-like model. Whatever that state's energy, the charges +3 and +1 cross 5.53 eV above the valence-band top and 0.20 eV below the conduction-band bottom. (+2/+1) isn't settled: at a charge of +2, no state was found that holds its electron, but with a calculated band mass of 0.26 free-electron masses that would be bound too tightly for a hydrogen-like model. The charge of +1 may not be stable at all, since the state at a charge of +2 may lie lower. (+1/0) is shallow: no supercell had that charge, and a hydrogen-like model with a calculated band mass of 0.26 free-electron masses binds it by roughly 0.03 eV. No negative state was found to be stable in the gap.", "Counting from the valence-band top, the study from r²SCAN's energies, in HSE06's gap of 4.2 eV, has (+3/+2) not settled; (+2/+1) not settled; (+1/0) not settled. Not all of that study's levels are settled.", "At a charge of +3, it has 5 O at 1.78 to 2.09 Å, and one Ga atom has moved 1.6 Å away from it. At a charge of +1, it has 4 O at 1.76 to 1.88 Å, and one Ga atom has moved 0.8 Å away from it.", "The defect's own relaxation in DD-RSH-CAM gained 0.27 eV at +3, 0.09 eV at +2 and 0.09 eV at +1.", "No run was made at a charge of 0, so a deeper state there isn't ruled out. No run was made at a negative charge, since the search stops where PBEsol shows no level of the defect's own for more electrons, so such a state isn't ruled out.", "These further numbers aren't settled. Another state at a charge of +2 isn't counted, since some of the charge is in a band. If it is counted, then by DD-RSH-CAM's own states, at +3, +2 and +1, (+3/+2) lies 0.47 eV below the conduction-band bottom. The energy of so spread an electron depends on the cell. At its one k-point, the perfect crystal's lowest empty level lies 0.91 eV above the conduction-band bottom, and the electron gains up to 0.50 eV by exchange with itself.", "In our tests on oxides of Zn, Cd or main-group metals, DD-RSH-CAM's gap was usually wider than the measured one, in nine of them by 0.7 eV on average. So this gap may be too wide, and levels may lie nearer one edge or both than is given."]}, "run_times": ["HSE06 single point, with a search for lower states, in our DFT code (80 atoms): 228 s on 8 vCPUs (AMD EPYC).", "HSE06 relaxation, with a search for lower states, in our DFT code (80 atoms): 163 s on 8 vCPUs (AMD EPYC).", "HSE06 band edges of the host in our DFT code (10 atoms): 18 s on 16 vCPUs (AMD EPYC).", "HSE06 relaxation of the host's own cell in our DFT code (10 atoms): 97 s on 8 vCPUs (Intel Xeon).", "HSE06 band edges of the host in our DFT code (10 atoms): 29 s on 8 vCPUs (AMD EPYC).", "HSE06 relaxation, with a search for lower states, in our DFT code, 4 runs (81 atoms): 16 to 29 s each on one H200.", "DD-RSH-CAM single point, with a search for lower states, in our DFT code (80 atoms): 378 s on 8 vCPUs (AMD EPYC).", "DD-RSH-CAM relaxation, with a search for lower states, in our DFT code (80 atoms): 300 s on 8 vCPUs (AMD EPYC).", "DD-RSH-CAM band edges of the host in our DFT code (10 atoms): 24 s on 16 vCPUs (AMD EPYC).", "DD-RSH-CAM relaxation of the host's own cell in our DFT code (10 atoms): 240 s on 8 vCPUs (Intel Xeon).", "DD-RSH-CAM band edges of the host in our DFT code (10 atoms): 210 s on 8 vCPUs (Intel Xeon).", "DD-RSH-CAM relaxation, with a search for lower states, in our DFT code, 3 runs (81 atoms): 23 to 34 s each on one H200.", "DD-RSH-CAM relaxation, with a search for lower states, in our DFT code (81 atoms): 27 s on one H100.", "HSE06 single point of a reference in our DFT code (1 atoms): 11 s on 8 vCPUs (AMD EPYC).", "r²SCAN single point, with a search for lower states, in our DFT code, 2 runs (80 to 81 atoms): 47 to 55 s each on 8 vCPUs (AMD EPYC).", "r²SCAN single point of a reference in our DFT code (1 atoms): 3 s on 8 vCPUs (AMD EPYC)."]}